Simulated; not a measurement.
{"formula": "V3Zn2", "space_group": "I4/mmm", "property": "surface energy and work function", "of": {"face": "(1 0 3)", "termination": "V, with Zn at 0.48 Å, V at 0.97 Å and Zn at 1.46 Å beneath it as cut"}, "method": {"name": "r²SCAN on a slab", "program": "dft", "known_error": "In our r²SCAN tests on four faces of Fe and Ni, work functions were 0.25 to 1.0 eV too low, and Fe's mean surface energy matched measurement; other magnets' are untested."}, "notes": ["The slab was started in the crystal's magnetic order, and no other was tried at the face.", "The surface stress is rough: in our test on one face of a metal, it went from 0.8 to 1.9 N/m with the mesh and the thickness.", "The moments are sizes, for each element's outermost atoms, however deep those lie. Each is within a sphere whose radius is about 0.4 of its atom's shortest bond, so a change in that bond at the face changes the value by that alone.", "The cut breaks 28.0 V–Zn (2.71 to 2.80 Å), 17.5 V–V (2.56 to 2.83 Å) and 7.0 Zn–Zn (2.56 Å) bonds per nm², for the two new faces together.", "The slab is bare and stoichiometric. A learned potential (PET-OMat) chose its cut and starting positions, from which r²SCAN relaxed it. A reconstruction may have been missed, and no other thickness was tried.", "The remaining notes are on the crystal's structure and ground state.", "r²SCAN can give a metal moments that are too large, or that the real one lacks, and can choose the wrong order."], "caution": "The crystal's structure or ground state is in some doubt; see the notes after the results.", "structure": {"cell": {"a": 2.559, "c": 20.95}, "sites": [["V", "2a", 0, 0, 0], ["V", "4e", 0, 0, 0.199], ["Zn", "4e", 0, 0, 0.4012]], "relaxed_in": "r²SCAN", "starting_structure": "a calculated one from the Alexandria database", "slab": {"atoms": 50, "thickness_A": 12.0, "surface_cell": {"a": 5.12, "b": 11.25, "gamma": 82.4}}}, "values": {"surface_energy_J_per_m2": 2.2, "work_function_eV": 4.13, "tensile_surface_stress_averaged_over_directions_N_per_m": 1.1, "outer_atoms_move_out_from_slab_middle_A": {"V": -0.33}, "moment_within_spheres_of_topmost_atoms_μB": {"V": 1.5}, "their_moment_within_spheres_in_the_crystal_μB": {"V": 1.05}}, "ground_state": {"method": "r²SCAN", "program": "dft", "energy_above_hull_meV_per_atom": 0, "magnetic_order": "antiferromagnetic"}, "notes_on_the_results": {"notes": ["The remaining notes are on the crystal's structure and ground state.", "In its magnetic order, a distortion strains the crystal by up to 2.9%, which is averaged out in the structure that is given."]}, "run_times": {"this_property": ["The learned potential PET-OMat, first guess at the structure, which DFT may not use (10 atoms): 11 s on 4 vCPUs (Intel Xeon).", "The learned potential PET-OMat, screening and relaxations of candidate slabs, 3 runs (at most 96 atoms): from 27 s (1 face) to 2.1 min (14 faces) on 16 vCPUs (AMD EPYC), summing to 3.3 min.", "r²SCAN relaxation in a fixed cell, 3 runs (spin-polarised, cell with vacuum): from 41 s (10 atoms, 110 k-points, 4 steps) to 7.6 min (50 atoms, 32 k-points, 7 steps) on 16 vCPUs (Intel Xeon), summing to 14 min.", "r²SCAN single point, 6 runs (spin-polarised): from 43 s (10 atoms, 240 k-points, cell with vacuum) to 10 min (50 atoms, 66 k-points, cell with vacuum) on 16 vCPUs (Intel Xeon), summing to 22 min.", "Together these used 10 vCPU-hours.", "These runs were for 3 cuts of its faces together."]}}